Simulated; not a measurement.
{"formula": "RbKNiH6", "space_group": "P3m1", "property": "refractive index and optical absorption", "method": {"name": "r²SCAN+rVV10 by independent particles, moved to HSE06's gap, without excitons, local fields, phonons or spin–orbit coupling", "program": "dft", "known_error": "In our tests on 54 crystals with direct gaps over 1.2 eV, it missed the refractive index measured below the gap by 3% on average, while Abbe numbers were about a quarter too high, and absorption near the edge was often only half the measured."}, "notes": ["The onsets share the error of HSE06's gap. In our tests on eight compounds of Cr, Fe, Co or Ni without moments, HSE06's gap was always wider than the measured one, by 0.5 to 2.3 eV, about as much as it lay above plain r²SCAN's.", "The remaining notes are on the crystal's structure and ground state.", "The gap in r²SCAN+rVV10 is typically 20 to 30% too narrow, by our tests."], "caution": "The crystal's structure or ground state is in some doubt; see the notes after the results.", "values": {"refractive_index_at_long_wavelengths": 1.8, "electronic_permittivity": 3.22, "refractive_index_at_589_nm": 1.85, "refractive_index_at_589_nm_by_polarisation": {"across c": 1.87, "along c": 1.82}, "birefringence_at_long_wavelengths": 0.038, "birefringence_at_589_nm": 0.048, "abbe_number": 18, "onset_of_direct_absorption_at_1_per_μm_eV": 4.36, "onset_above_band_gap_eV": 0.07, "onset_of_direct_absorption_at_10_per_μm_eV": 4.67, "direct_absorption_at_589_nm_per_μm": 0, "efficiency_of_an_ideal_solar_cell_0.5_μm_thick_by_direct_absorption_percent": 0.0}, "structure": {"cell": {"a": 5.408, "c": 4.835}, "sites": [["Rb", "1a", 0, 0, 0], ["K", "1b", "1/3", "2/3", 0.4311], ["Ni", "1c", "2/3", "1/3", 0.6712], ["H", "3d", 0.5366, 0.4634, 0.8513], ["H", "3d", 0.7983, 0.2017, 0.4938]], "relaxed_in": "r²SCAN+rVV10", "starting_structure": "a calculated one from the Alexandria database"}, "ground_state": {"method": "r²SCAN+rVV10", "program": "dft", "energy_above_hull_meV_per_atom": 46, "magnetic_order": "none"}, "notes_on_the_results": {"notes": ["Every transition is moved up by 0.72 eV, which makes the least direct gap 4.36 eV, as in HSE06. The band gap in HSE06 is 4.29 eV, and without phonons nothing is absorbed between the two.", "The transition across r²SCAN+rVV10's least direct gap, at M, is allowed: its Kane energy 2|p|²/m is 1.04 eV, as a mean over polarisations (1.6 across c and 0.00 along c).", "Some polarisation reaches 1 per μm at 4.36 eV, and at 4.74 eV all of them do, a spread of 0.38 eV. By axis, it is first reached at 4.36 eV across c and 4.74 eV along c.", "Up to 11 eV, the mean ε₂, smoothed by 0.1 eV, has peaks of 6.8 at 5.5 eV, 2.4 at 7.6 eV and 2.1 at 9.1 eV.", "The remaining notes are on the crystal's structure and ground state.", "The crystal's strongest bonds, judged by their lengths, formed layers before its relaxation, and now form a three-dimensional network."]}, "run_times": {"this_property": ["HSE06 single point with band energies (9 atoms, 48 k-points, bands at 1 k-point): 10 s on 16 vCPUs (Intel Xeon).", "r²SCAN+rVV10 single point with independent-particle optics (9 atoms, 150 k-points, 54 bands, k·p interpolation between the k-points): 38 s on 4 vCPUs (Intel Xeon).", "r²SCAN+rVV10 single point with independent-particle optics (9 atoms, 150 k-points, 1 k-point for the optics, 22 empty bands): 18 s on 4 vCPUs (Intel Xeon).", "Together these used 6.4 vCPU-minutes."]}}